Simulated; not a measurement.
{"formula": "RbTaCl6", "space_group": "C2/c", "property": "phonon spectrum", "method": {"name": "harmonic phonons by finite displacements in r²SCAN+rVV10", "program": "The DFT code for the forces and phonopy 4.13 for the interpolation, with our own scripts for the force constants and sums", "known_error": "In our tests of r²SCAN on insulators without moments, the highest optical frequency at Γ, without any longitudinal shift, was typically 1.3% from the measured one (91 crystals) and the entropy at 298 K 1.2% (62), with nine in ten within about 6 and 4%, but one soft polar mode was 30% too low."}, "notes": ["The force constants are from frozen waves at 6 distinct wavevectors, on a superlattice that is at least 12 Å across.", "The LO–TO splitting is from Born charges and ε∞ found by perturbation theory with r²SCAN.", "The sums over the modes are given whether or not the crystal survives to each temperature, and leave out anharmonicity and thermal expansion.", "An instability between the calculated wavevectors could be missed, as could a weak one to a uniform strain.", "The Debye temperature is that of a Debye spectrum with the same mean frequency, and can lie far from the usual one, which rests on the sound waves.", "The dispersion's lines are in the reciprocal axes of the conventional cell, and run from Γ up to the wave that doubles the primitive cell. A point with * is interpolated, which is least sure for the lowest branches, and can make a real mode imaginary. At ζ = 0 the longitudinal modes have their shift for that direction.", "Wavevectors q are in the reciprocal axes of the conventional cell.", "The values leave out spin–orbit coupling.", "The remaining notes are on the crystal's structure and ground state.", "The gap of a halide in r²SCAN+rVV10 is typically 25 to 35% too narrow, by our tests."], "structure": {"cell": {"a": 11.859, "b": 6.144, "c": 11.963, "beta": 101.55}, "sites": [["Rb", "4e", 0, 0.0983, 0.25], ["Ta", "4c", 0.25, 0.25, 0], ["Cl", "8f", 0.0782, 0.4004, 0.8945], ["Cl", "8f", 0.147, 0.0618, 0.5351], ["Cl", "8f", 0.214, 0.413, 0.1678]], "relaxed_in": "r²SCAN+rVV10", "starting_structure": "a calculated one from the Materials Project"}, "values": {"has_imaginary_modes": false, "highest_frequency_cm-1": 381, "optical_frequencies_at_gamma_cm-1": [32, 34, 43, 47, 56, 58, 62, 64, 64, 70, 70, 78, 83, 87, 87, 101, 102, 109, 114, 118, 120, 149, 150, 151, 156, 156, 167, 184, 186, 188, 190, 194, 195, 297, 304, 305, 308, 308, 310, 314, 316, 317, 358, 379, 381], "frequencies_at_zone_boundary_cm-1": {"q = (0, 0, 1/2)": [20, 20, 21, 21, 39, 39, 50, 50, 59, 59, 70, 70, 71, 71, 75, 75, 86, 86, 104, 104, 114, 114, 118, 118, 151, 151, 155, 155, 168, 168, 185, 185, 189, 189, 194, 194, 299, 299, 307, 307, 310, 310, 315, 315, 358, 358, 380, 380], "q = (1, 0, 0)": [32, 36, 42, 43, 44, 45, 50, 54, 59, 60, 61, 66, 68, 72, 72, 78, 80, 84, 106, 113, 114, 120, 121, 128, 150, 152, 159, 160, 168, 171, 180, 180, 184, 186, 189, 193, 301, 304, 307, 308, 309, 312, 323, 328, 348, 357, 377, 378], "q = (1/2, 1/2, 1/2)": [34, 37, 41, 45, 47, 52, 53, 58, 60, 62, 64, 64, 66, 68, 71, 73, 74, 83, 104, 107, 109, 114, 117, 125, 154, 156, 158, 164, 166, 168, 179, 180, 185, 187, 192, 192, 300, 305, 306, 311, 314, 316, 319, 321, 347, 350, 378, 378], "q = (1, 0, 1/2)": [34, 34, 43, 43, 46, 46, 49, 49, 63, 63, 64, 64, 71, 71, 75, 75, 76, 76, 111, 111, 118, 118, 123, 123, 153, 153, 158, 158, 169, 169, 180, 180, 185, 185, 191, 191, 302, 302, 303, 303, 319, 319, 326, 326, 350, 350, 378, 378], "q = (1/2, 1/2, 0)": [35, 41, 43, 44, 49, 51, 51, 55, 56, 61, 63, 66, 67, 69, 72, 73, 73, 81, 105, 108, 109, 114, 118, 124, 156, 156, 157, 164, 166, 167, 180, 180, 185, 187, 191, 192, 300, 301, 308, 309, 313, 316, 323, 330, 345, 345, 378, 378]}, "dispersion_cm-1": {"(ζ, 0, 0)": {"ζ = 0": [0, 0, 0, 32, 35, 43, 47, 56, 59, 62, 64, 70, 70, 74, 78, 83, 87, 87, 101, 102, 109, 114, 119, 120, 150, 151, 153, 156, 167, 170, 184, 185, 188, 190, 194, 195, 297, 305, 307, 308, 310, 311, 316, 317, 354, 358, 379, 381], "ζ = 1/2*": [20, 25, 37, 40, 44, 46, 47, 52, 57, 59, 65, 66, 66, 73, 73, 81, 83, 84, 105, 110, 113, 115, 119, 125, 150, 151, 156, 161, 164, 170, 182, 184, 187, 189, 191, 194, 301, 302, 306, 306, 310, 312, 319, 329, 349, 355, 378, 380], "ζ = 1": [32, 36, 42, 43, 44, 45, 50, 54, 59, 60, 61, 66, 68, 72, 72, 78, 80, 84, 106, 113, 114, 120, 121, 128, 150, 152, 159, 160, 168, 171, 180, 180, 184, 186, 189, 193, 301, 304, 307, 308, 309, 312, 323, 328, 348, 357, 377, 378]}, "(0, ζ, 0)": {"ζ = 0": [0, 0, 0, 32, 34, 43, 47, 58, 58, 63, 64, 64, 70, 70, 78, 83, 87, 87, 101, 102, 109, 114, 119, 120, 149, 150, 154, 156, 165, 172, 184, 185, 188, 190, 194, 195, 297, 303, 305, 307, 310, 314, 316, 317, 354, 359, 379, 381], "ζ = 1/2*": [34, 36, 40, 49, 50, 53, 55, 55, 57, 59, 60, 64, 66, 69, 74, 74, 76, 77, 106, 107, 111, 116, 119, 120, 155, 156, 159, 161, 164, 168, 181, 182, 186, 186, 191, 192, 297, 303, 305, 305, 315, 325, 327, 333, 337, 344, 377, 379], "ζ = 1": [32, 36, 42, 43, 44, 45, 50, 54, 59, 60, 61, 66, 68, 72, 72, 78, 80, 84, 106, 113, 114, 120, 121, 128, 150, 152, 159, 160, 168, 171, 180, 180, 184, 186, 189, 193, 301, 304, 307, 308, 309, 312, 323, 328, 348, 357, 377, 378]}, "(0, 0, ζ)": {"ζ = 0": [0, 0, 0, 32, 34, 43, 47, 56, 60, 62, 64, 70, 70, 73, 78, 83, 87, 87, 101, 102, 109, 114, 119, 121, 150, 151, 156, 156, 167, 169, 184, 185, 188, 190, 194, 195, 297, 304, 305, 307, 308, 310, 314, 317, 358, 358, 379, 381], "ζ = 1/4*": [11, 11, 21, 28, 29, 46, 49, 53, 58, 60, 66, 70, 71, 72, 76, 80, 86, 87, 102, 103, 110, 115, 117, 120, 150, 151, 155, 156, 167, 168, 184, 185, 188, 189, 194, 195, 298, 302, 307, 307, 309, 311, 314, 316, 358, 358, 379, 380], "ζ = 1/2": [20, 20, 21, 21, 39, 39, 50, 50, 59, 59, 70, 70, 71, 71, 75, 75, 86, 86, 104, 104, 114, 114, 118, 118, 151, 151, 155, 155, 168, 168, 185, 185, 189, 189, 194, 194, 299, 299, 307, 307, 310, 310, 315, 315, 358, 358, 380, 380]}}, "density_of_states": {"bin_width_cm-1": 20, "percent_of_modes": [1, 6, 13, 16, 2, 10, 2, 7, 6, 12, 0, 0, 0, 0, 2, 11, 4, 4, 4, 1]}, "mean_frequency_cm-1": 161, "mean_frequency_by_element_cm-1": {"Rb": 57, "Ta": 133, "Cl": 183}, "debye_temperature_of_the_mean_frequency_K": 309, "widest_gap_cm-1": 100, "branch_groups": [{"branches": 18, "range_cm-1": [0, 87], "kinetic_energy_percent": {"Cl": 50, "Rb": 33, "Ta": 18}}, {"branches": 6, "range_cm-1": [101, 128], "kinetic_energy_percent": {"Cl": 98}}, {"branches": 6, "range_cm-1": [149, 172], "kinetic_energy_percent": {"Cl": 73, "Ta": 27}}, {"branches": 6, "range_cm-1": [179, 195], "kinetic_energy_percent": {"Cl": 100}}, {"branches": 10, "range_cm-1": [295, 359], "kinetic_energy_percent": {"Cl": 88, "Ta": 12}}, {"branches": 2, "range_cm-1": [376, 381], "kinetic_energy_percent": {"Cl": 100}}], "zero_point_energy_meV_per_atom": 30.0, "vibrational_free_energy_meV_per_atom": {"50 K": 29, "100 K": 23, "200 K": -1, "298 K": -36, "600 K": -186, "1000 K": -443}, "vibrational_entropy_J_per_K_mol_atoms": {"50 K": 7.0, "100 K": 16.1, "200 K": 29.4, "298 K": 38.4, "600 K": 55.2, "1000 K": 67.8}, "isochoric_heat_capacity_J_per_K_mol_atoms": {"50 K": 9.9, "100 K": 16.4, "200 K": 21.6, "298 K": 23.3, "600 K": 24.5, "1000 K": 24.8}, "isochoric_specific_heat_at_298_K_J_per_g_K": 0.389, "mean_on_site_force_constant_N_per_m": {"Rb": 18, "Ta": 315, "Cl": 94}, "rms_displacement_along_one_axis_at_298_K_Å": {"Rb": 0.188, "Ta": 0.125, "Cl": 0.16}, "rms_displacement_along_one_axis_at_0_K_Å": {"Rb": 0.062, "Ta": 0.038, "Cl": 0.064}, "rms_displacement_by_axis_at_298_K_Å": {"Rb": {"a": 0.184, "b": 0.198, "c": 0.182}, "Ta": {"a": 0.124, "b": 0.132, "c": 0.121}, "Cl": {"a": 0.159, "b": 0.163, "c": 0.159}}}, "ground_state": {"method": "r²SCAN+rVV10", "program": "dft", "energy_above_hull_meV_per_atom": 0, "magnetic_order": "none"}, "notes_on_the_results": {"notes": ["The optical frequencies at Γ are without the shift of the longitudinal modes, which takes none above the highest.", "The zone's boundary is listed only where a wave doubles the cell. The softest mode there has 43% of its kinetic energy on Cl, 37% on Ta and 20% on Rb, and moves the atoms mostly along a."]}, "run_times": {"this_property": ["r²SCAN+rVV10 single point, 119 runs: from 8 s (16 atoms, 64 k-points) to 57 s (32 atoms, 32 k-points) on 16 vCPUs, summing to 59 min.", "r²SCAN DFPT permittivity and Born charges with their ground state (16 atoms, 24 k-points, further k-points of its own for the field's response): 21 s on 16 vCPUs (Intel Xeon).", "phonopy, phonon spectrum and thermal properties from given force constants (16 atoms): 4 s on 4 vCPUs (AMD EPYC).", "phonopy, phonon density of states from given force constants (16 atoms): 3 s on 4 vCPUs (AMD EPYC).", "phonopy, phonon dispersion from given force constants (16 atoms): 2 s on 4 vCPUs (AMD EPYC).", "Together these used 16 vCPU-hours."]}}